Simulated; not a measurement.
{"formula": "Fe2Pd7Pt2", "space_group": "P-1", "property": "magnetic moments under pressure", "method": {"name": "r²SCAN, from cells of slightly less and more volume with the shape and atoms relaxed, at 0 K", "program": "dft", "known_error": "In our tests of r²SCAN on three strongly magnetic metals, the net moment's fall with pressure was within 12% of the measured one in two of them, but three times too small in YFe₂, and in 29 crystals whose d ln m/d ln V was 1 or more, another meta-GGA found no magnetic order in half, and typically differed by a factor of two in the rest."}, "notes": ["The values leave out spin–orbit coupling.", "The remaining notes are on the crystal's structure and ground state.", "r²SCAN puts the magnetic metals Cr, Fe and Co too low in energy beside many of their compounds, so one that has been made can seem unstable, most of all where that element is among its competing phases.", "r²SCAN can give a metal moments that are too large, or that the real one lacks, and can choose the wrong order."], "structure": {"cell": {"a": 4.705, "b": 6.161, "c": 6.21, "alpha": 107.48, "beta": 104.99, "gamma": 98.45}, "sites": [["Fe", "2i", 0.1004, 0.8133, 0.3627], ["Pd", "1a", 0, 0, 0], ["Pd", "2i", 0.1864, 0.6294, 0.7242], ["Pd", "2i", 0.2677, 0.4534, 0.0924], ["Pd", "2i", 0.4461, 0.088, 0.8092], ["Pt", "2i", 0.3483, 0.2584, 0.453]], "relaxed_in": "r²SCAN", "starting_structure": "a calculated one from the Alexandria database"}, "values": {"log_moment_slope_with_log_volume": 0.18, "hydrostatic_bulk_modulus_GPa": 196}, "ground_state": {"method": "r²SCAN", "program": "dft", "energy_above_hull_meV_per_atom": 15, "magnetic_order": "ferromagnetic"}, "notes_on_the_results": {"notes": ["With 2% less and more volume (steps of 0.02 in ln V), and the shape and atoms relaxed, in the same magnetic order, the pressure changes by +4.12 and −3.70 GPa, which is a bulk modulus of 196 GPa. Each 1% of volume changes a by 0.31%, b by 0.35% and c by 0.34%, and the angles too.", "The integral of the spin density's size, which is 0.97 μB per atom, changes by −0.36% when squeezed and by +0.34% when stretched, so d ln m/d ln V is 0.18. The net moment changes by −0.029 and +0.027 μB per formula unit."]}, "run_times": {"this_property": ["r²SCAN relaxation in a fixed cell, 11 runs (11 atoms, 616 k-points, spin-polarised): from 53 s (3 steps) to 3.7 min (2 steps) on 16 vCPUs, summing to 24 min."]}}